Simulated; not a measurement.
{"series": "Core levels after a step on β-Si₃N₄(0001) with 6.0 NH₂ and 6.0 NH per nm²: first MEt₃ binds at N–H and loses Et as C₂H₆; and in this step NH₃ replaces the grafted group's Et with NH₂, releasing C₂H₆", "what_changes": "the central atom M", "about": "These values are gathered from the members' own records, and the series may have further members that aren't given here. A pair of members is compared in the methods that have both. The methods disagree on it if two put it in opposite orders, each by more than any stated margin, and it's otherwise too close to tell if one is within that margin. Signs are counted likewise. A percentage is null where the mean size is within the margin. Agreement between methods doesn't show that they're right.", "quantities": [{"quantity": "N 1s binding energy from the clean face's vacuum level, in eV", "methods_and_checks": ["Plane-wave PAW DFT in VASP 6.6.1, as the difference of total energies with and without a core hole, corrected on a surface for the hole's periodic images. Each functional takes the same structure, which r²SCAN+rVV10 in our DFT code relaxed, mostly from a learned potential's proposal. Each element's binding energies are tied to one measured line, so the functionals' agreement on their size shows little, and it's their changes between members that test them. The runs have a frozen core, and on our test molecules r²SCAN's 2p shifts of Al, Si, P and S were on average 6 to 7% larger than all-electron PySCF's, by up to 0.6 eV, and some metals' were off by as large a share or more. A small shift whose initial- and final-state parts nearly cancel can be off by a larger one. A member with unlike atoms of an element gives the sort that its note names. Unless the quantity names an element, that atom can be of another element from one member to the next, as the one that binds comes first. Outside metals each face has its own zero, its vacuum level, so a change of binding energy between faces includes that of their potentials, and spectra wouldn't show it as it stands. Members can differ in their site and coverage, and their own records have the known errors."], "members": [{"member": "Al", "note": "1s of N in C2H7AlN, bonded to 2 H and Al; its sort is unchecked against measurements", "r²SCAN": 401.72, "HSE06": 401.7, "PBEsol": 401.8}, {"member": "Ga", "note": "1s of N in C2H7GaN, bonded to 2 H and Ga; its sort is unchecked against measurements", "r²SCAN": 401.22, "HSE06": 401.23, "PBEsol": 401.31}], "agreement": {"margin": 0.1, "all methods": {"on_each_member's_sign": {"agree": 2, "disagree": 0}, "on_each_pair's_order": {"agree": 1, "disagree": 0}}, "HSE06 against r²SCAN": {"on_each_member's_sign": {"agree": 2, "disagree": 0}, "on_each_pair's_order": {"agree": 1, "disagree": 0}, "mean_difference": -0.005, "mean_absolute_difference_as_percent_of_the_mean_size": 0.0, "mean_absolute_difference_in_changes_between_members_as_percent_of_their_mean_size": 6.0}, "PBEsol against r²SCAN": {"on_each_member's_sign": {"agree": 2, "disagree": 0}, "on_each_pair's_order": {"agree": 1, "disagree": 0}, "mean_difference": 0.085, "mean_absolute_difference_as_percent_of_the_mean_size": 0.0, "mean_absolute_difference_in_changes_between_members_as_percent_of_their_mean_size": 2.0}}}, {"quantity": "C 1s binding energy from the clean face's vacuum level, in eV", "methods_and_checks": ["Plane-wave PAW DFT in VASP 6.6.1, as the difference of total energies with and without a core hole, corrected on a surface for the hole's periodic images. Each functional takes the same structure, which r²SCAN+rVV10 in our DFT code relaxed, mostly from a learned potential's proposal. Each element's binding energies are tied to one measured line, so the functionals' agreement on their size shows little, and it's their changes between members that test them. The runs have a frozen core, and on our test molecules r²SCAN's 2p shifts of Al, Si, P and S were on average 6 to 7% larger than all-electron PySCF's, by up to 0.6 eV, and some metals' were off by as large a share or more. A small shift whose initial- and final-state parts nearly cancel can be off by a larger one. A member with unlike atoms of an element gives the sort that its note names. Unless the quantity names an element, that atom can be of another element from one member to the next, as the one that binds comes first. Outside metals each face has its own zero, its vacuum level, so a change of binding energy between faces includes that of their potentials, and spectra wouldn't show it as it stands. Members can differ in their site and coverage, and their own records have the known errors."], "members": [{"member": "Al", "note": "1s of C in C2H7AlN, bonded to 2 H, C and Al; its sort is unchecked against measurements", "r²SCAN": 287.42, "HSE06": 287.46, "PBEsol": 287.55}, {"member": "Ga", "note": "1s of C in C2H7GaN, bonded to 2 H, C and Ga; its sort is unchecked against measurements", "r²SCAN": 287.95, "HSE06": 287.97, "PBEsol": 288.07}], "agreement": {"margin": 0.1, "all methods": {"on_each_member's_sign": {"agree": 2, "disagree": 0}, "on_each_pair's_order": {"agree": 1, "disagree": 0}}, "HSE06 against r²SCAN": {"on_each_member's_sign": {"agree": 2, "disagree": 0}, "on_each_pair's_order": {"agree": 1, "disagree": 0}, "mean_difference": 0.03, "mean_absolute_difference_as_percent_of_the_mean_size": 0.0, "mean_absolute_difference_in_changes_between_members_as_percent_of_their_mean_size": 3.8}, "PBEsol against r²SCAN": {"on_each_member's_sign": {"agree": 2, "disagree": 0}, "on_each_pair's_order": {"agree": 1, "disagree": 0}, "mean_difference": 0.125, "mean_absolute_difference_as_percent_of_the_mean_size": 0.0, "mean_absolute_difference_in_changes_between_members_as_percent_of_their_mean_size": 1.9}}}, {"quantity": "shift from the substrate's own line, of a surface atom that the species has changed, in eV", "methods_and_checks": ["Plane-wave PAW DFT in VASP 6.6.1, as the difference of total energies with and without a core hole, corrected on a surface for the hole's periodic images. Each functional takes the same structure, which r²SCAN+rVV10 in our DFT code relaxed, mostly from a learned potential's proposal. Each element's binding energies are tied to one measured line, so the functionals' agreement on their size shows little, and it's their changes between members that test them. The runs have a frozen core, and on our test molecules r²SCAN's 2p shifts of Al, Si, P and S were on average 6 to 7% larger than all-electron PySCF's, by up to 0.6 eV, and some metals' were off by as large a share or more. A small shift whose initial- and final-state parts nearly cancel can be off by a larger one. A member with unlike atoms of an element gives the sort that its note names. Unless the quantity names an element, that atom can be of another element from one member to the next, as the one that binds comes first. Outside metals each face has its own zero, its vacuum level, so a change of binding energy between faces includes that of their potentials, and spectra wouldn't show it as it stands. Members can differ in their site and coverage, and their own records have the known errors."], "members": [{"member": "Al", "note": "1s of surface N bonded to 2 Si, and to Al of the species; its sort is unchecked against measurements", "r²SCAN": -0.49, "HSE06": -0.47, "PBEsol": -0.46}, {"member": "Ga", "note": "1s of surface N bonded to 2 Si, and to Ga of the species; its sort is unchecked against measurements", "r²SCAN": -0.29, "HSE06": -0.25, "PBEsol": -0.24}], "agreement": {"margin": 0.1, "all methods": {"on_each_member's_sign": {"agree": 2, "disagree": 0}, "on_each_pair's_order": {"agree": 1, "disagree": 0}}, "HSE06 against r²SCAN": {"on_each_member's_sign": {"agree": 2, "disagree": 0}, "on_each_pair's_order": {"agree": 1, "disagree": 0}, "mean_difference": 0.03, "mean_absolute_difference_as_percent_of_the_mean_size": 7.7, "mean_absolute_difference_in_changes_between_members_as_percent_of_their_mean_size": 10.0}, "PBEsol against r²SCAN": {"on_each_member's_sign": {"agree": 2, "disagree": 0}, "on_each_pair's_order": {"agree": 1, "disagree": 0}, "mean_difference": 0.04, "mean_absolute_difference_as_percent_of_the_mean_size": 10.3, "mean_absolute_difference_in_changes_between_members_as_percent_of_their_mean_size": 10.0}}}]}